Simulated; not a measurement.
{"formula": "YbCd2Sb2", "space_group": "P-3m1", "property": "electric field gradients and quadrupole couplings", "method": {"name": "r²SCAN+rVV10", "program": "dft", "known_error": "In our tests on 74 crystals, 83 quadrupole couplings of various elements lay typically 10% from the measured ones, and within 25% four times in five, though small ones can be far off."}, "notes": ["The gradients are for atoms at rest. Vzz is the tensor's principal value of largest size. A coupling is the size of eQVzz/h, for the isotope's tabulated quadrupole moment Q (Stone, IAEA, INDC(NDS)-0833, 2021).", "Spin–orbit coupling is left out, which can move the gradients at and beside Yb and Sb. In our tests it moved some heavy elements' by next to nothing, and Bi's in Bi₂Se₃ by over half.", "The remaining notes are on the crystal's structure and ground state.", "r²SCAN binds trivalent Yb too weakly, by about 0.6 eV for each Yb atom beyond its usual error, and divalent YbCl₂ by 0.4, in our tests against measurement."], "caution": "Some of these results are doubtful; see the notes after them.", "structure": {"cell": {"a": 4.652, "c": 7.428}, "sites": [["Yb", "1a", 0, 0, 0], ["Cd", "2d", "1/3", "2/3", 0.3684], ["Sb", "2d", "1/3", "2/3", 0.7681]], "relaxed_in": "r²SCAN+rVV10", "starting_structure": "a calculated one from the Materials Project"}, "values": {"sites": {"Yb": {"Vzz_1e21_V_per_m2": null}, "Cd": {"Vzz_1e21_V_per_m2": 0.24, "asymmetry": 0.0}, "Sb": {"Vzz_1e21_V_per_m2": 1.48, "asymmetry": 0.0, "Vzz_axis": "along c (towards a neighbouring Cd)", "isotope": "121Sb", "quadrupole_coupling_size_MHz": 19.5, "highest_NQR_line_MHz": 5.84}}}, "ground_state": {"method": "r²SCAN+rVV10", "program": "dft", "energy_above_hull_meV_per_atom": 0, "magnetic_order": "none"}, "notes_on_the_results": {"notes": ["In 10²¹ V/m², Vzz comes out as +1.81 (asymmetry 0.00) at Yb. That isn't given as a value, since the f shell may be partly filled, and this calculation can't be relied on for which of its orbitals are filled.", "By Löwdin's projections, Sb's p orbital along the axis of Vzz holds 1.44 electrons, and the two across it 1.44 each on average. These counts move charge from anions to cations, so they compare only between sites with like neighbours, and to about 0.03 electron. In our tests an imbalance of under 0.2 electron followed the gradient poorly.", "At Cd, a coarser mesh of k-points may change the gradient by up to a quarter, or by 0.04 × 10²¹ V/m² where it is small.", "The remaining notes are on the crystal's structure and ground state.", "r²SCAN puts ytterbium's filled 4f states too high, which often closes a gap. In that functional the crystal's electrons nearly fill whole bands, so the real one may well be a semiconductor.", "Spin–orbit coupling takes the ground state's density of states at the Fermi level from 0.17 to 1.43 per eV per atom. So large a change may come from a sharp peak, and is then unreliable."]}, "run_times": {"this_property": ["r²SCAN+rVV10 single point with electric field gradients, 2 runs (5 atoms): 13 s (1,728 k-points) and 21 s (3,300 k-points) on 16 vCPUs (AMD EPYC).", "r²SCAN+rVV10 single point (5 atoms, 756 k-points): 26 s on 4 vCPUs (AMD EPYC).", "Together these used 11 vCPU-minutes."]}}